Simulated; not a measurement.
{"formula": "Ag3BrCl2", "space_group": "Cc", "property": "spin–orbit splittings at the band edges", "method": {"name": "r²SCAN with spin–orbit coupling", "program": "dft", "known_error": "In our tests on 11 semiconductors with no atom heavier than tellurium, r²SCAN's split-off energies were typically 5% under the measured ones (in Carrier and Wei, arXiv:cond-mat/0403409), while its gaps are usually too narrow, and its spin splittings have had only one test against measurement (Sakano et al., arXiv:1205.3005)."}, "notes": ["The bands, and so the gap, were made self-consistent with spin–orbit coupling, with no atom moved.", "Coordinates of k are in the reciprocal axes of the conventional cell.", "The remaining notes are on the crystal's structure and ground state.", "r²SCAN+rVV10 puts Cu's and Ag's filled d levels too high, so such a compound's gap is typically 1 to 2 eV too narrow, and can close."], "caution": "The crystal's structure or ground state is in some doubt; see the notes after the results.", "structure": {"cell": {"a": 8.186, "b": 11.283, "c": 6.879, "beta": 120.07}, "sites": [["Ag", "4a", 0, 0.1162, 0], ["Ag", "4a", 0.1355, 0.249, 0.7309], ["Ag", "4a", 0.0187, 0.3769, 0.0118], ["Br", "4a", 0.3513, 0.0787, 0.0404], ["Cl", "4a", 0.1882, 0.2499, 0.3873], ["Cl", "4a", 0.3525, 0.4207, 0.0384]], "relaxed_in": "r²SCAN+rVV10", "starting_structure": "a calculated one from the Alexandria database"}, "values": {"r²SCAN_gap_without_the_coupling_eV": 1.51, "r²SCAN_gap_with_the_coupling_eV": 1.48, "valence_top_at": "near k = (0.67, 0, −0.42)", "conduction_bottom_at": "Γ", "valence_spin_splitting_meV": 14, "conduction_spin_splitting_meV": 0, "conduction_spin_splitting_coefficient_α_eV_Å": "under 0.05"}, "ground_state": {"method": "r²SCAN+rVV10", "program": "dft", "energy_above_hull_meV_per_atom": 29, "magnetic_order": "none"}, "notes_on_the_results": {"notes": ["Without the coupling, neither edge is a threefold level that lies clear of the other bands, so no split-off energy is given.", "Spins at the valence edge: the band's two branches lie 14 meV apart, with their spins along [0 1 0]. The edge is a valley away from the k-points at which time reversal makes them meet, so it has no linear coefficient. Of such points the band comes nearest to the edge at Γ, 21 meV lower, near which its branches part by 2αk, with α of 0.15 eV Å roughly along [1 0 1], under 0.05 along [0 1 0], and next to nothing at right angles to both.", "Spins at the conduction edge: the band's two branches lie within 1 meV of each other. Near Γ they have no splitting that is linear in k, or one with a coefficient under 0.05 eV Å. The fit gives about 0.038, which is too small to be resolved here.", "The remaining notes are on the crystal's structure and ground state.", "The crystal's relaxation moved far from the starting structure.", "Another structure of this formula, one from Alexandria in space group C2/c, lies 27 meV per atom below the crystal."]}, "run_times": {"this_property": ["r²SCAN single point, 2 runs (12 atoms): 20 s (36 k-points) and 31 s (150 k-points) on 4 vCPUs.", "r²SCAN single point with band energies (12 atoms, 36 k-points, bands at 84 k-points): 35 s on 16 vCPUs (Intel Xeon).", "r²SCAN single point with band energies (12 atoms, 36 k-points, bands at 32 k-points): 43 s on 4 vCPUs (Intel Xeon).", "r²SCAN+SOC single point with band energies (12 atoms, 36 k-points, with a search for the band edges over many further k-points): 43 s on 16 vCPUs (AMD EPYC).", "Together these used 27 vCPU-minutes."]}}